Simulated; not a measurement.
{"formula": "SrPdP", "space_group": "P6_3/mmc", "property": "vacancy", "of": {"defect": "P vacancy", "charge": 0}, "method": {"name": "r²SCAN supercell, relaxed in a fixed cell", "program": "dft", "known_error": "In 25 pure metals the vacancy's energy was 0.3 eV from the measured one on average and up to 1.1 eV off; no alloy or metallic compound was checked, and of magnetic compounds only two oxides, whose O vacancies were 0.3 and 0.9 eV too high."}, "notes": ["It is in a supercell of 48 atoms that repeats every 10.9 Å.", "In the compound the chemical potential of P is at most its element's, and wherever it is lower, the vacancy costs less by as much."], "structure": {"cell": {"a": 4.135, "c": 8.932}, "sites": [["Sr", "2a", 0, 0, 0], ["Pd", "2c", "1/3", "2/3", 0.25], ["P", "2d", "1/3", "2/3", 0.75]], "relaxed_in": "r²SCAN", "starting_structure": "a calculated one from the Materials Cloud three-dimensional crystals database, as copied in the data set Massive Atomic Diversity"}, "values": {"formation_energy_with_its_atom_put_in_its_element_eV": 2.72, "the_same_with_no_atom_moved_eV": 2.83, "element_as": "black P (space group Cmce; measured enthalpies usually start from red P or else from white P, which lies higher)", "change_of_net_moment_muB": 0.0}, "ground_state": {"method": "r²SCAN", "program": "dft", "energy_above_hull_meV_per_atom": 0, "magnetic_order": "none"}, "notes_on_the_results": {"notes": ["Relaxing moves the nearest atoms: 3 Pd by 0.15 Å outwards.", "A learned potential (PET-OMat) gave DFT its first guess, and found no other low minimum by pushing the atoms around this vacancy."]}, "run_times": {"this_property": ["The learned potential PET-OMat, relaxations of a supercell with a vacancy (47 atoms, 1 defect position): 36 s on 16 vCPUs (AMD EPYC).", "r²SCAN relaxation in a fixed cell, 2 runs (16 k-points, 4 steps): 34 s (47 atoms) and 37 s (48 atoms) on 16 vCPUs (AMD EPYC).", "r²SCAN single point, 4 runs (47 atoms): from 19 s (16 k-points) to 1.9 min (128 k-points) on 16 vCPUs (AMD EPYC), summing to 4.1 min.", "r²SCAN single point, 2 runs (6 atoms): 7 s (128 k-points) and 20 s (1,024 k-points) on 4 vCPUs (AMD EPYC).", "Together these used 96 vCPU-minutes.", "Its runs, timed or not, include those on the perfect crystal, but not any shared ones behind its element's energy."]}}